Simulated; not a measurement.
{"formula": "TaCo3", "space_group": "I4/mmm", "property": "magnetic ground state among collinear orders", "method": {"name": "r²SCAN", "program": "dft", "known_error": "On metals of V to Ni other than oxides and halides in our tests, it told rightly whether a magnet has a net moment or is an antiferromagnet in 82 of 96, made strong magnets' net moments 14% too large on average, and gave moments to 13 of 22 that have no magnetic order. Its competing phases and elements may have used any of our builds. Put on one zero, their energies agreed within 0.13 meV per atom in nine of ten, but about one magnetic run in fifty ended in another state."}, "notes": ["The moments are spins alone, and a site's is that within a sphere whose radius is about 0.4 of its atom's shortest bond.", "A label such as Co1 counts that element's sites, in the structure's order.", "The values with spin–orbit coupling rest on a further run, with no atom moved and the spins started along c. All the others leave it out.", "Moments that are too large can reverse the polarisation's sign, as they do in iron.", "r²SCAN puts the magnetic metals Cr, Fe and Co too low in energy beside many of their compounds, so one that has been made can seem unstable, most of all where that element is among its competing phases.", "In our tests r²SCAN made most magnetic metals' net moments too large, a few by over half. A weak moment can be several times too large, and even a large one may not be real."], "caution": "Some of these results are doubtful; see the notes after them.", "values": {"magnetic_order": "ferromagnetic", "kind_of_order_is_decided_in_this_method": true, "net_moment_μB_per_formula_unit": 2.6, "magnetisation_T": 0.63, "site_moments_μB": {"Ta": -0.24, "Co1": 0.43, "Co2": 1.63, "Co3": 1.14}, "spin_polarisation_at_fermi_level_percent": -60, "with_spin_orbit": {"sizes_of_spin_moments_μB": {"Ta": 0.24, "Co": {"from": 0.44, "to": 1.63}}, "net_spin_moment_μB_per_formula_unit": 2.61}, "without_it_on_the_same_k_points": {"sizes_of_spin_moments_μB": {"Ta": 0.24, "Co": {"from": 0.44, "to": 1.63}}, "net_spin_moment_μB_per_formula_unit": 2.6}, "list_of_orders": [{"order": "parallel spins", "energy_meV_per_magnetic_atom": 0}, {"order": "spins opposed in half of the Co1–Co1 pairs at 2.54 Å, half of the Co2–Co2 pairs at 2.54 Å, half of the Co2–Co3 pairs at 2.64 Å and none of the Co3–Co3 pairs at 3.66 Å", "energy_meV_per_magnetic_atom": 118}, {"order": "spins opposed in none of the Co1–Co1 pairs at 2.54 Å, none of the Co2–Co2 pairs at 2.54 Å, all of the Co2–Co3 pairs at 2.64 Å and none of the Co3–Co3 pairs at 3.66 Å", "energy_meV_per_magnetic_atom": 118}]}, "structure": {"cell": {"a": 3.594, "c": 15.012}, "sites": [["Ta", "4e", 0, 0, 0.1182], ["Co", "4c", 0, 0.5, 0], ["Co", "4d", 0, 0.5, 0.25], ["Co", "4e", 0, 0, 0.3783]], "relaxed_in": "r²SCAN", "starting_structure": "a calculated one from the Alexandria database"}, "ground_state": {"method": "r²SCAN", "program": "dft", "energy_above_hull_meV_per_atom": 55}, "notes_on_the_results": {"notes": ["By their coarse meshes of k-points, the list's energies can be several meV off.", "The polarisation is averaged over about 0.1 eV, and is negative since it favours the minority spin.", "Another structure of this formula, a measured one (COD 1538487) in space group R-3m, lies 34 meV per atom below the crystal.", "This is the lowest state found from 16 collinear starts. The list's distances and energies, per magnetic atom, are from rougher runs with fewer k-points, on the structure relaxed from parallel spins. With the two compared states relaxed and with the full k-points, the best other state (spins opposed in none of the Co2–Co2 pairs at 2.54 Å, none of Co2–Co3 at 2.64 Å and all of Co3–Co3 at 3.66 Å) lies 19.9 meV per magnetic atom higher. The list leaves out further states, from +118 up. The atoms that count as magnetic here are 2/3 of the Co."]}}